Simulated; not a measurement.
{"formula": "PrIrIn5", "space_group": "P4/mmm", "property": "optical response and colour of a metal", "method": {"name": "r²SCAN", "program": "our DFT code", "known_error": "In our tests on 21 metals, its reflectance near 633 nm missed the measured one by 4 percentage points in the median, but by 19 to 28 in copper, TiN and AuAl₂, and in an earlier test by 38 in VN."}, "notes": ["The spectrum is that of independent particles, without local fields or spin–orbit coupling. The free electrons' damping isn't calculated, but taken as 0.1 eV. The transitions between bands are smeared by 0.1 eV, and their lifetimes, which would smooth peaks and dips, are left out.", "A reflectance is a flat surface's at normal incidence, and the colour is that of its mirror reflection in daylight. They and ε are means over polarisations. The film is free-standing and has that mean ε, and the sunlight is AM1.5G. The sphere is far smaller than the wavelength, and a value for a range is a mean over photon energy.", "The 4f electrons of Pr are held in the core, so every transition from or to them is missing.", "The lowest plasmon is taken as the first energy at which ε₁ rises through zero with an ε₂ under 2, or under 5 if that zero is sharp. The strongest peak of energy loss can lie far higher. Over 8 eV ε₁ often grazes zero, so the plasmon can be many eV wide, and another zero could have counted. Its energy hasn't been tested against measurement.", "The remaining notes are on the crystal's structure and ground state.", "Pr is calculated as trivalent, with its 4f electrons held in the core, so their moment and levels are left out. Its PAW file is pslibrary's, regenerated with an added f projector that was set by agreement with VASP.", "The ground state's values with spin–orbit coupling are our DFT code's without it, plus the changes that VASP finds in r²SCAN, since our DFT code can't add it with our PAW files that hold 4f electrons in the core."], "values": {"unscreened_plasma_energy_of_free_electrons_eV": 4.81, "least_unscreened_plasma_energy_over_polarisations_eV": 4.13, "polarisation_of_plasmon_and_onset": "across c", "lowest_plasmon_eV": 12.34, "interband_onset_eV": null, "reflectance_percent": {"450 nm": 55, "550 nm": 55, "633 nm": 56, "650 nm": 56}, "permittivity_at_633_nm": {"ε1": 1.8, "ε2": 23}, "interband_ε2": {"0.5 eV": 35, "0.75 eV": 36, "1 eV": 31, "1.25 eV": 24, "1.5 eV": 21, "2 eV": 23, "3 eV": 15, "5 eV": 7.4}, "colour_CIELAB": {"L*": 79, "a*": 1, "b*": 1, "C*": 1}, "sunlight_absorbed_by_an_opaque_piece_percent": 41, "daylight_through_a_10_nm_film_percent": 20, "width_of_hyperbolic_range_eV": 0.0, "absorption_of_a_small_sphere_in_water_um2_per_um3": {"400 to 700 nm": 14, "700 to 1350 nm": 5.6}, "mean_interband_ε2_from_800_to_2500_nm": 29}, "structure": {"cell": {"a": 4.684, "c": 7.581}, "sites": [["Pr", "1a", 0, 0, 0], ["Ir", "1b", 0, 0, 0.5], ["In", "1c", 0.5, 0.5, 0], ["In", "4i", 0, 0.5, 0.3058]], "relaxed_in": "r²SCAN", "starting_structure": "a calculated one from the Materials Project"}, "ground_state": {"method": "r²SCAN", "program": "our DFT code", "energy_above_hull_meV_per_atom": 0, "magnetic_order_without_4f_moments": "none"}, "notes_on_the_results": {"notes": ["The free electrons' plasma energy is 4.81 eV (5.1 across c and 4.1 along c). The plasmon is given for light polarised across c, where the crystal conducts best. With the transitions between bands, the lowest plasmon lies at 12.34 eV, where that polarisation's ε₁ rises through zero and ε₂, with the free electrons' part, is 0.52.", "For light polarised across c, the ε₂ of the transitions between bands is already over 1 at 0.3 eV, the lowest energy that is looked at, so no onset is given. A clear window, in which it stays under 1 just above the plasmon, is looked for only where the plasmon lies under 5 eV.", "At 633 nm, by axis, ε is −2.4 + 20i across c and 10 + 29i along c.", "The absorption of a small sphere of it in water has no strong, clear peak between 0.5 and 5 eV, but rises to 71 μm² per μm³ by 5 eV. The sphere's plasmon needs ε₁ near −3.5 and a small ε₂.", "From 1.02 eV to 2.28 eV, ε₁ is negative for one polarisation and positive for another. But to count as hyperbolic it has to be larger in size than ε₂ in both, and no such range is 0.05 eV wide. Within that stretch it comes nearest at 1.48 eV, where ε is −6.3 + 22i across c and 7.4 + 23i along c."]}, "run_times": {"this_property": ["Our DFT code, r²SCAN single point with independent-particle optics (7 atoms, 384 k-points, 57 empty bands): 10 min on 4 vCPUs (AMD EPYC)."]}}